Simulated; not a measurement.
{"formula": "CaCuGe", "space_group": "P6_3/mmc", "property": "Bader charges", "method": {"name": "r²SCAN, with Bader's analysis of the density", "program": "our DFT code", "known_error": "In our tests on over 100 crystals, our DFT code's and VASP's mean charges of an element differed by 0.01 e in the median, and by about 0.3 e at most, in perchlorates, where our DFT code's match a calculation with all the electrons."}, "notes": ["A Bader charge is not an oxidation state: in a salt it's usually smaller, and in an alloy it also counts how the atoms share the space.", "Our own script averages the atoms' charges, and gives any maximum of the density on a bond between two like atoms of a non-metal or metalloid to those atoms.", "Electrons between the atoms, as in an electride, count as an atom's unless the density has a maximum there."], "caution": "The crystal's structure or ground state is in some doubt; see the notes after the results.", "structure": {"cell": {"a": 4.14, "c": 8.307}, "sites": [["Ca", "2a", 0, 0, 0], ["Cu", "2c", "1/3", "2/3", 0.25], ["Ge", "2d", "1/3", "2/3", 0.75]], "relaxed_in": "r²SCAN", "starting_structure": "a calculated one from the Alexandria database"}, "values": {"mean_charges_e": {"Ca": 1.42, "Cu": -0.46, "Ge": -0.96}, "mean_basin_volumes_Å3": {"Ca": 14.1, "Cu": 19.7, "Ge": 27.8}}, "ground_state": {"method": "r²SCAN", "program": "our DFT code", "energy_above_hull_meV_per_atom": 28, "magnetic_order": "ferromagnetic"}, "notes_on_the_results": {"notes": ["The remaining notes are on the crystal's structure and ground state.", "The crystal lies 28 meV per atom above another structure of this formula, one from the Materials Project in space group Pnma.", "DFT often gives a metal weak moments that the real one lacks, so this one's may not be real."]}, "run_times": {"this_property": ["Our DFT code, r²SCAN single point with Bader charges (6 atoms, 864 k-points, spin-polarised): 85 s on 4 vCPUs (Intel Xeon)."]}}